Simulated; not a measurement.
{"formula": "NaBaTbWO6", "space_group": "F-43m", "property": "relaxed structure and formation energy", "method": {"name": "r²SCAN", "program": "our DFT code", "known_error": "On compounds of trivalent lanthanides with 4f in the core in our tests, it missed measured volumes by 1.5% and five formation enthalpies by 0.1 eV per atom on average. Its competing phases and elements may have used any of our builds. Put on one zero, their energies agreed within 0.13 meV per atom in nine of ten, but about one magnetic run in fifty ended in another state."}, "notes": ["A learned potential took the relaxation's first steps, and DFT finished it. No distortion of lower symmetry was looked for, except any that an order of spins or orbitals brings, so the crystal may be unstable against one.", "The values with spin–orbit coupling rest on a further run, with no atom moved. All the others leave it out. In our tests on six compounds, our DFT code and VASP differed by 0.01 eV per atom on average in the coupling's effect on the formation energy.", "The hull is built from a list of measured and predicted phases of these elements, in the same method. Most of those were relaxed by a learned potential and then loosely by DFT, which in a few left the potential's cell as it was.", "Our list of phases has no other structure of this formula, so none was compared.", "The relaxed crystal is itself among the listed phases, one from the Materials Project.", "Tb is calculated as trivalent, with its 4f electrons held in the core, so their moment and levels are left out. Its PAW file is pslibrary's, regenerated with an added f projector that was set by agreement with VASP.", "Holding 4f in the core leaves false steps in formation energy from one lanthanide to the next. In our tests against measurement, and relative to La₂O₃, the sesquioxides in plain r²SCAN are bound too weakly by 0.4 eV for each Pr, 0.25 for Nd and 0.1 for Sm, and too strongly by up to 0.1 for Tb to Er and 0.2 for Tm. Gd's and Lu's, with 4f in the valence, are 0.15 and 0.2 too weak on that scale. The steps are smaller in alloys. The energy above the hull mostly cancels these steps. A frozen 4f shell overstates the lanthanides' contraction. In our r²SCAN tests against measured cells, insulators' volumes were typically 2% too large with Pr or Nd and 1 to 2% too small with Dy to Tm, against 0.5% too large with Y, La or Lu. Tb's filled 4f level can really lie above the anions' bands, and narrow the gap greatly. Tb₂O₃'s measured optical gap is 3.8 eV (quoted by Gillen et al., arXiv:1208.0503), while in our test HSE06 gave 5.1 with Tb's 4f shell frozen.", "The gap in r²SCAN is usually too narrow, unless a real 4f level lies inside it.", "Its values with spin–orbit coupling are our DFT code's without it, plus the changes that VASP finds in r²SCAN, since our DFT code can't add it with our PAW files that hold 4f electrons in the core."], "values": {"formation_energy_eV_per_atom": -2.928, "energy_above_hull_meV_per_atom": 41, "band_gap_eV": 2.94, "gap_is_direct": false, "least_direct_gap_eV": 2.96, "density_g_per_cm3": 6.89, "volume_Å3_per_atom": 14.44, "magnetic_order_without_4f_moments": "none", "formation_energy_with_spin_orbit_eV_per_atom": -2.91, "band_gap_with_spin_orbit_eV": 2.9, "least_direct_gap_with_spin_orbit_eV": 2.91, "dimensions_of_bonding": 3, "is_polar": false, "nearest_neighbours_Å": {"W–O": 1.92, "Tb–O": 2.24, "Ba–O": 2.95, "Na–O": 2.95}, "neighbours": {"Na": "12 O at 2.95 Å [NaO₁₂ cuboctahedron]", "Ba": "12 O at 2.95 Å [BaO₁₂ cuboctahedron]", "Tb": "6 O at 2.24 Å [TbO₆ octahedron]", "W": "6 O at 1.92 Å [WO₆ octahedron]", "O": "1 W at 1.92 Å, 1 Tb at 2.24 Å, 2 Ba at 2.95 Å and 2 Na at 2.95 Å"}, "shortest_distances_of_other_pairs_Å": {"Na–Tb": 3.61, "Na–W": 3.61, "Ba–Tb": 3.61, "Ba–W": 3.61}, "lowest_mixture_of_other_formulas": [{"formula": "Na2Ba4W2O11", "space_group": "Amm2", "share_of_atoms": 0.422, "formation_energy_eV_per_atom": -2.775, "structure_is_from": "the Materials Project"}, {"formula": "Tb6WO12", "space_group": "R-3", "share_of_atoms": 0.317, "formation_energy_eV_per_atom": -3.633, "structure_is_by_analogy": true}, {"formula": "Na2WO4", "space_group": "Fd-3m", "share_of_atoms": 0.194, "formation_energy_eV_per_atom": -2.339, "structure_is_from": "the Materials Project"}, {"formula": "BaWO4", "space_group": "I4_1/a", "share_of_atoms": 0.067, "formation_energy_eV_per_atom": -2.875, "structure_is_from": "the Materials Project"}], "energy_above_that_mixture_meV_per_atom": 41}, "structure": {"cell": {"a": 8.328}, "sites": [["Na", "4a", 0, 0, 0], ["Ba", "4b", 0.5, 0.5, 0.5], ["Tb", "4c", 0.25, 0.25, 0.25], ["W", "4d", 0.75, 0.75, 0.75], ["O", "24g", 0.5193, 0.25, 0.25]], "relaxed_in": "r²SCAN", "before_relaxation": {"source": "a calculated one from the Materials Project", "space_group": "F-43m", "cell": {"a": 8.44}, "sites": [["Na", "4a", 0, 0, 0], ["Ba", "4b", 0.5, 0.5, 0.5], ["Tb", "4c", 0.25, 0.25, 0.25], ["W", "4d", 0.75, 0.75, 0.75], ["O", "24g", 0.518, 0.25, 0.25]]}}, "notes_on_the_results": {"notes": ["Through its 12 O, Na shares faces with 6 Ba, 4 Tb and 4 W, and corners with 12 Na. Through its 12 O, Ba shares faces with 6 Na, 4 Tb and 4 W, and corners with 12 Ba. Through its 6 O, Tb shares faces with 4 Na and 4 Ba, and corners with 6 W. Through its 6 O, W shares faces with 4 Na and 4 Ba, and corners with 6 Tb.", "The formation energy is relative to bcc Na, bcc Ba, hcp Tb (taken without spin, though weak 5d moments would lower that metal by about 20 meV per atom in r²SCAN with 4f frozen), bcc W and O₂ molecules.", "No moments survive from a start with parallel spins.", "The band gap is indirect, from Γ to X. The least direct gap lies at X.", "In VASP's r²SCAN, the gap with spin–orbit coupling is 2.90 eV, against 2.94 eV without it."]}, "run_times": {"relaxation_and_ground_state": ["The learned potential PET-OMat, first guess at the structure, which DFT may not use (10 atoms): 9 s on 4 vCPUs (AMD EPYC).", "Our DFT code, r²SCAN single point, 2 runs (10 atoms): 7 s (7×7×7 k-mesh) and 9 s (4×4×4 k-mesh, spin-polarised) on 4 vCPUs (Intel Xeon 6975P-C).", "Our DFT code, r²SCAN relaxation (10 atoms, 4×4×4 k-mesh, 5 steps): 5 s on 4 vCPUs (AMD EPYC 9R45).", "Our DFT code, r²SCAN single point with band energies, 2 runs (10 atoms, 4×4×4 k-mesh): 7 s (bands at 33 k-points) and 9 s (bands at 12 k-points) on 4 vCPUs (Intel Xeon)."]}}